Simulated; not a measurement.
{"series": "Guests making the same hops into vacancies of amorphous Ta₄N, in which only the guest changes", "guest": "K", "host": "amorphous Ta₄N", "what": "One K atom on a site of Ta, hopping into a vacancy of that site's element beside it. A real glass needn't diffuse by vacancies, which can close up, above all when it's warm.", "method": "Plane-wave PAW DFT in our DFT code, in neutral cells at the host's own lattice, with a Gaussian smearing of 0.1 eV and no vibrational terms. r²SCAN relaxed the atoms to about 0.025 eV/Å, and ran climbing-image elastic bands to 0.06, at the one k-point (¼, ¼, ¼) and without the program's default test that a top has only one unstable direction. Its energies are single points with a search for lower electronic states, on a shifted 2×2×2 mesh, with a smooth cutoff centred on 510 eV, and are extrapolated to no smearing. PBEsol and RPBE have the same structures, scaled to the host's volume in that functional, with no relaxation or search of their own, so a very low barrier can come out negative. They start from r²SCAN's state, or for a foreign guest from V to Ni afresh, with a moment on it.", "search": "The learned potential PET-MAD-S 1.6 tried 24 random vacancies, each with up to three of its nearest like atoms. 21 stayed open at both ends of a hop with a barrier, and each took its easiest such hop. r²SCAN ran 12 of them for the host's own atom, and these are among those that it confirmed. So they aren't a fair sample of all its sites, and probably favour that atom over a guest. A guest starts from that atom's band. The potential also relaxed three bowed paths for it, and r²SCAN ran the lowest that went another way, if that was about as low. Other neighbours' hops, and the vacancy's way back round the guest, weren't tried.", "definitions": "The substitution energy is that of exchanging a host atom for the guest, with both elements as reservoirs. It and the binding count from any lower state to which the host relaxed once its atom was put back (host_settled_by_eV). A vacancy's formation energy is against its own element too. The binding is positive where the guest makes the vacancy cheaper to form. The barrier is the path's top over its start. The activation over the host's own atom is the guest's barrier, less that atom's on the same hop and less the binding. An element's reference is its crystal, relaxed in each functional: body-centred cubic K; body-centred cubic Ta. A rate is (kT/h) exp(−barrier/kT), with that prefactor assumed, for a guest that is already at the start. It ignores the hop back, and so is no rate of diffusion. Neighbours lie within 0.45 Å of the sum of the two covalent radii. Charges and volumes are Bader's, and are null where the program warned of unstable basins at or beside the guest, and for Be, whose charges proved erratic. Moments are Hirshfeld's, and in a host that is otherwise no magnet a small one on the cell alone may be an artefact. atoms_near lists those within 3.6 Å of the guest, by their x, y and z from it in Å. band is at the one k-point, and gives each image's distance of the guest from its start in Å, and its energy in eV. Of the other bands, an unfinished one was usually stopped as too high, so its top is no saddle, and one to no well ends under 0.05 eV below its top. band's_warnings are the program's own codes. estimated_change_at_a_relaxed_volume_eV comes from the pressures and the bulk modulus, and isn't included in any value.", "lab_check": "This sort of host hasn't been checked. In metallic glasses, changes between guests in the main method's mean activation over the host's own atom missed those in measured activation energies of diffusion by 105% of their size.", "known_errors": "Sites differ, and one guest's barriers in one host scatter by a median 60% of their mean. A missed path leaves a barrier too high. Twice as many bowed paths from another seed moved 48 barriers by a mean of 0.000 eV (0.0% of their mean size). Going from the one k-point to the mesh moved 1309 barriers of voids and vacancies by a mean of 0.05 eV (5% of their mean size), and a 3×3×3 mesh then moved 16 voids' barriers by a mean of 0.02 eV (1% of their mean size). VASP's r²SCAN, on the same structures, differed from 23 barriers by a mean of 0.005 eV (0.5% of their mean size). The test of a top's order left 13 voids' barriers unchanged, 12 of them in metallic glasses. Three more, in trial cells of nitrides, gave no comparison, as the repeat found a lower start. No larger cell was tried.", "the_host": {"cells": "3 periodic cells with no surface, chosen from four or five for a low energy and no strong Bragg peak, though so small a cell can be partly ordered or demixed. Learned potentials quenched them from the melt (NEP89, under 1 GPa, at about 200 K/ps; PET-MAD-S 1.6 at about 300 K/ps), with springs to keep hot anions from pairing. The learned PET-MAD-S 1.6 annealed each briefly and kept whichever of 650 or more local disturbances, swaps of unlike atoms among them, lowered it, and r²SCAN relaxed it to about zero stress. Such a glass can still settle further, and a deposited film can be more porous, less pure or crystalline.", "atoms_in_a_cell": {"N": 20, "Ta": 80}, "in_r²SCAN_without_spin": {"density_g_cm3": 15.5, "one_cell's_rough_bulk_modulus_GPa": 220, "states_at_the_Fermi_level_per_eV_and_atom": 0.56, "mean_Bader_charges_e": {"N": -1.79, "Ta": 0.45}}}, "over_the_hops": {"on_Ta_sites": {"substitution_energy_eV": {"count": 4, "mean": {"r²SCAN": 5.27, "PBEsol": 5.13, "RPBE": 5.32}, "r²SCAN's_range": [4.74, 6.47], "r²SCAN's_standard_error": 0.41, "methods'_agreement_beyond_0.05_eV": {"on_each_member's_sign": {"agree": 4, "disagree": 0}, "on_each_pair's_order": {"agree": 5, "disagree": 0, "too_close_to_tell": 1}}}, "binding_to_the_vacancy_eV": null, "barrier_eV": null, "activation_over_the_host's_own_atom_eV": null}}, "hops": [{"hop": 1, "cell": 1, "between_sites_of": "Ta", "no_barrier": "The guest hardly rests at its start, as its path rises by under 0.05 eV, on the band or in the single points.", "no_binding": "The pair falls from its start with hardly any barrier, so that is no resting place.", "substitution_energy_eV": {"r²SCAN": 4.75, "PBEsol": 4.55, "RPBE": 4.75}, "barrier_of_the_host's_own_atom_eV": {"r²SCAN": 1.56, "PBEsol": 1.47, "RPBE": 1.51}, "vacancy's_formation_energy_with_no_guest_eV": {"r²SCAN": 3.41, "PBEsol": 3.53, "RPBE": 2.99}, "in_r²SCAN": {"with_no_vacancy": {"distance_from_the_site_Å": 0.4, "neighbours": {"N": {"count": 2, "shortest_Å": 2.51, "mean_Å": 2.58}, "Ta": {"count": 14, "shortest_Å": 2.84, "mean_Å": 3.3}}, "charge_e": 0.52, "volume_Å³": 14.1, "moment_μB": 0.0}, "at_the_start": {"neighbours": {"N": {"count": 2, "shortest_Å": 2.39, "mean_Å": 2.44}, "Ta": {"count": 12, "shortest_Å": 2.88, "mean_Å": 3.26}}, "charge_e": 0.58, "volume_Å³": 14.5, "moment_μB": 0.0, "atoms_near": "N -2.11 1.02 -0.50; N -0.40 -0.98 -2.24; Ta 1.26 2.39 0.99; Ta 1.99 -2.14 0.57; Ta 2.86 0.66 -0.72; Ta -2.41 -0.61 -1.82; Ta -0.65 1.30 2.90; N 1.84 0.90 -2.56; Ta -1.55 2.83 0.65; Ta -3.06 0.32 1.17; Ta 1.71 -1.26 -2.55; Ta -0.44 -2.93 -1.62; Ta 0.00 -1.98 2.86; Ta 2.70 0.12 2.35"}}}, {"hop": 2, "cell": 1, "between_sites_of": "Ta", "no_barrier": "From both sites the guest relaxed to within 1 Å of one place, so it makes no hop between them.", "no_binding": "The guest's places with and without the vacancy are 1.1 Å apart, so the difference between two sites might count as binding.", "substitution_energy_eV": {"r²SCAN": 4.74, "PBEsol": 4.67, "RPBE": 4.86}, "barrier_of_the_host's_own_atom_eV": {"r²SCAN": 0.37, "PBEsol": 0.37, "RPBE": 0.33}, "vacancy's_formation_energy_with_no_guest_eV": {"r²SCAN": 1.6, "PBEsol": 1.64, "RPBE": 1.47}, "in_r²SCAN": {"with_no_vacancy": {"distance_from_the_site_Å": 0.5, "neighbours": {"N": {"count": 2, "shortest_Å": 2.56, "mean_Å": 2.58}, "Ta": {"count": 15, "shortest_Å": 2.67, "mean_Å": 3.36}}, "charge_e": 0.49, "volume_Å³": 13.9, "moment_μB": 0.0}, "at_the_start": {"neighbours": {"N": {"count": 2, "shortest_Å": 2.48, "mean_Å": 2.7}, "Ta": {"count": 16, "shortest_Å": 2.9, "mean_Å": 3.5}}, "charge_e": 0.59, "volume_Å³": 15.1, "moment_μB": 0.0, "atoms_near": "N -2.12 0.36 -1.24; Ta -2.26 -1.67 -0.75; N 0.34 2.39 -1.65; Ta 0.71 2.98 0.51; Ta 2.83 0.96 0.95; Ta 2.72 -1.31 -0.99; Ta -0.53 -2.96 1.10; Ta 0.71 1.23 2.90; Ta 1.75 -1.45 2.38; Ta -1.75 2.41 -1.53; Ta -3.26 0.84 0.49; Ta 2.27 1.71 -2.00; Ta -0.11 -2.40 -2.59; Ta -1.57 -0.30 -3.19"}}}, {"hop": 3, "cell": 2, "between_sites_of": "Ta", "no_barrier": "From both sites the guest relaxed to within 1 Å of one place, so it makes no hop between them.", "no_binding": "The guest's places with and without the vacancy are 1.6 Å apart, so the difference between two sites might count as binding.", "doubts": ["At the start, the guest lies over 1 Å from its place in the hop of the host's own atom."], "substitution_energy_eV": {"r²SCAN": 5.11, "PBEsol": 5.02, "RPBE": 5.17}, "barrier_of_the_host's_own_atom_eV": {"r²SCAN": 0.56, "PBEsol": 0.56, "RPBE": 0.53}, "vacancy's_formation_energy_with_no_guest_eV": {"PBEsol": 4.45, "RPBE": 4.03}, "in_r²SCAN": {"with_no_vacancy": {"distance_from_the_site_Å": 0.2, "neighbours": {"N": {"count": 2, "shortest_Å": 2.44, "mean_Å": 2.57}, "Ta": {"count": 14, "shortest_Å": 2.78, "mean_Å": 3.33}}, "charge_e": 0.47, "volume_Å³": 13.9, "moment_μB": 0.0}, "at_the_start": {"neighbours": {"N": {"count": 2, "shortest_Å": 2.62, "mean_Å": 2.73}, "Ta": {"count": 14, "shortest_Å": 2.79, "mean_Å": 3.48}}, "charge_e": 0.56, "volume_Å³": 15.4, "moment_μB": 0.0, "atoms_near": "N 0.78 -2.42 -0.61; Ta -2.23 1.36 -0.98; Ta -0.47 -2.31 1.55; N 1.66 0.99 2.07; Ta 2.62 1.12 0.26; Ta 0.34 2.82 -0.98; Ta 2.55 -1.86 0.41; Ta -2.98 -1.88 0.23; Ta -2.20 -0.87 -2.63; Ta 0.55 0.09 3.54"}}}, {"hop": 4, "cell": 3, "between_sites_of": "Ta", "no_barrier": "From both sites the guest relaxed to within 1 Å of one place, so it makes no hop between them.", "no_binding": "The guest's places with and without the vacancy are 1.7 Å apart, so the difference between two sites might count as binding.", "doubts": ["At the start, the guest lies over 1 Å from its place in the hop of the host's own atom."], "substitution_energy_eV": {"r²SCAN": 6.47, "PBEsol": 6.25, "RPBE": 6.51}, "barrier_of_the_host's_own_atom_eV": {"r²SCAN": 0.63, "PBEsol": 0.56, "RPBE": 0.64}, "vacancy's_formation_energy_with_no_guest_eV": {"r²SCAN": 2.87, "PBEsol": 2.98, "RPBE": 2.57}, "in_r²SCAN": {"with_no_vacancy": {"distance_from_the_site_Å": 0.9, "neighbours": {"N": {"count": 3, "shortest_Å": 2.31, "mean_Å": 2.6}, "Ta": {"count": 12, "shortest_Å": 2.55, "mean_Å": 3.24}}, "charge_e": 0.45, "volume_Å³": 13.3, "moment_μB": 0.0}, "at_the_start": {"neighbours": {"N": {"count": 4, "shortest_Å": 2.43, "mean_Å": 2.76}, "Ta": {"count": 14, "shortest_Å": 2.89, "mean_Å": 3.46}}, "charge_e": 0.62, "volume_Å³": 15.0, "moment_μB": 0.0, "atoms_near": "N 0.87 -2.24 0.40; N -0.38 1.45 -2.16; Ta -1.37 -2.52 0.37; N -2.85 -0.67 -0.21; Ta -0.74 2.77 -0.65; N -1.28 0.44 2.71; Ta -0.02 2.14 2.34; Ta -2.85 0.75 1.37; Ta -0.56 -0.31 -3.22; Ta 2.15 2.62 0.02; Ta 1.69 -1.98 -2.19; Ta 2.46 0.59 2.34; Ta 3.00 -1.86 0.57"}}}], "run_times": ["r²SCAN relaxations and elastic bands in our DFT code, for a hop into a vacancy, 7 runs (99 atoms): 20 to 48 s each on one H100.", "searches for lower electronic states, and single points in r²SCAN, PBEsol and RPBE, in our DFT code, 6 runs (99 to 100 atoms): 51 to 147 s each on one H200.", "a search for paths on the learned potential PET-MAD-S 1.6, 4 runs (99 atoms): 54 to 524 s each on 4 vCPUs (AMD EPYC).", "searches for lower electronic states, and single points in r²SCAN, PBEsol and RPBE, in our DFT code, 9 runs (99 to 100 atoms): 51 to 150 s each on one H100.", "r²SCAN relaxations in our DFT code, of a guest on the host's site, 4 runs (100 atoms): 382 to 593 s each on 8 vCPUs (AMD EPYC 9755).", "r²SCAN relaxations and elastic bands in our DFT code, for a hop into a vacancy (99 atoms): 36 s on one H200.", "r²SCAN relaxation of an element's crystal in our DFT code, 2 runs (1 atoms): 8 to 11 s each on 8 vCPUs (AMD EPYC).", "PBEsol relaxation of an element's crystal in our DFT code, 2 runs (1 atoms): 7 to 8 s each on 8 vCPUs (AMD EPYC).", "RPBE relaxation of an element's crystal in our DFT code, 2 runs (1 atoms): 8 to 9 s each on 8 vCPUs (AMD EPYC)."]}